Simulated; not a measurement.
{"formula": "NaLiCoCl4", "space_group": "C2", "property": "magnetic ground state among collinear orders", "method": {"name": "r²SCAN+U+rVV10 (U = 2.3 eV on Co)", "program": "dft", "known_error": "On oxides and halides with a U in our tests, it told rightly whether a magnet has a net moment or is an antiferromagnet in 158 of 184, missed measured ordered moments by 0.3 μB on average, and gave an order to 10 of 11 that really have none. Its competing phases and elements may have used any of our builds. Put on one zero, their energies agreed within 0.13 meV per atom in nine of ten, but about one magnetic run in fifty ended in another state."}, "notes": ["The moments are spins alone, and a site's is that within a sphere whose radius is about 0.4 of its atom's shortest bond.", "A label such as Cl1 counts that element's sites, in the structure's order.", "In our tests on five chlorides and bromides, the gap in r²SCAN with a U was up to 1.5 eV too narrow."], "caution": "Some of these results are doubtful; see the notes after them.", "values": {"magnetic_order": "antiferromagnetic", "kind_of_order_is_decided_in_this_method": true, "net_moment_μB_per_formula_unit": 0.0, "site_moments_μB": {"Co": [2.61, -2.61], "Cl1": [0.04, -0.04], "Cl2": [0.03, -0.03]}, "list_of_orders": [{"order": "the ground state's order (spins opposed in all of the Co–Co pairs at 5.53 Å, none at 6.36 Å and all at 6.39 Å)", "energy_meV_per_magnetic_atom": -6.3}, {"order": "spins opposed in all of the Co–Co pairs at 5.53 Å, all at 6.36 Å and none at 6.39 Å", "energy_meV_per_magnetic_atom": -6.0}, {"order": "spins opposed in half of the Co–Co pairs at 5.53 Å, half at 6.36 Å and all at 6.39 Å", "energy_meV_per_magnetic_atom": -3.2}, {"order": "parallel spins", "energy_meV_per_magnetic_atom": 0}]}, "structure": {"cell": {"a": 7.896, "b": 7.747, "c": 6.386, "beta": 127.84}, "sites": [["Na", "2a", 0, 0, 0], ["Li", "2a", 0, 0.4702, 0], ["Co", "2b", 0, 0.6838, 0.5], ["Cl", "4c", 0.2269, 0.5228, 0.4678], ["Cl", "4c", 0.2313, 0.7677, 0.9425]], "relaxed_in": "r²SCAN+U+rVV10 (U = 2.3 eV on Co)", "starting_structure": "a calculated one from the Alexandria database"}, "ground_state": {"method": "r²SCAN+U+rVV10", "program": "dft", "energy_above_hull_meV_per_atom": 63}, "notes_on_the_results": {"notes": ["By their coarse meshes of k-points, the list's energies can be several meV off.", "The crystal's relaxation began in space group I-4 with 7 atoms in the primitive cell, and didn't keep that symmetry.", "Spins are opposed in all of the Co–Co pairs at 5.53 Å and in none at 6.36 Å.", "This is the lowest state found from 17 collinear starts. The list's distances and energies, per Co, are from rougher runs with fewer k-points, on one structure close to the final one. With the two compared states relaxed and with the full k-points, this state lies 5.6 meV per Co below parallel spins. The list leaves out further states.", "Parallel spins end 57 meV per Co lower from a later start than from their first one, which may come from another structure, other moments or another filling of the orbitals.", "The electrons with a U may settle in several states, and this is the lowest that a search found in this cell."]}}